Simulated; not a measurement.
{"formula": "Sc2In4O9", "space_group": "P-3c1", "property": "electronic permittivity and Born charges", "method": {"name": "HSE06 perturbation theory, with the ions held, on the structure from r²SCAN", "program": "dft", "known_error": "In our tests of HSE06 on 19 crystals without moments, the electronic permittivity was typically 2% from the measured one, and at worst 35% too low."}, "notes": ["Those differ slightly, which adds to the error of any difference between the runs, and can by itself fail a check.", "The indices and the reflectance, at normal incidence, hold well below the gap and above the vibrations, and the polarisability is by Clausius and Mossotti's relation. A single permittivity is a mean over directions, and the single index and the reflectance follow from the mean electronic permittivity. The principal indices are listed lowest first, and the birefringence is their spread.", "Tensors have x along a and y in the plane of a and b, and a Born tensor is that of the atom at its site's listed position, with a row for each direction of the field. An element's sites are numbered in the structure's order.", "The structure's stability wasn't tested in HSE06.", "The remaining notes are on the crystal's structure and ground state.", "The gap in r²SCAN is typically 20 to 30% too narrow, by our tests."], "caution": "Some of these results are doubtful; see the notes after them.", "values": {"electronic_permittivity": 4.06, "refractive_index": 2.02, "principal_refractive_indices": [1.979, 2.034, 2.034], "birefringence": 0.055, "reflectance_below_the_gap": 0.113, "electronic_polarisability_Å3_per_formula_unit": 22.5, "electronic_permittivity_tensor": [[4.14, 0, 0], [0, 4.14, 0], [0, 0, 3.92]], "born_charges_e": [{"site": "Sc", "mean": 3.8, "tensor": [[3.87, 0.04, 0], [-0.04, 3.87, 0], [0, 0, 3.64]]}, {"site": "In1", "mean": 3.41, "tensor": [[3.44, -0.05, 0], [0.05, 3.44, 0], [0, 0, 3.33]]}, {"site": "In2", "mean": 3.4, "tensor": [[3.45, -0.05, 0], [0.05, 3.45, 0], [0, 0, 3.3]]}, {"site": "O1", "mean": -2.37, "tensor": [[-2.64, 0, 0], [0, -2.1, 0.44], [0, 0.52, -2.36]]}, {"site": "O2", "mean": -2.35, "tensor": [[-2.2, 0.08, 0.43], [0.07, -2.6, -0.35], [0.52, -0.42, -2.24]]}]}, "structure": {"cell": {"a": 5.441, "c": 14.524}, "sites": [["Sc", "4c", 0, 0, 0.1448], ["In", "4d", "1/3", "2/3", 0.0233], ["In", "4d", "1/3", "2/3", 0.3096], ["O", "6f", 0.2903, 0, 0.25], ["O", "12g", 0.0359, 0.3604, 0.9161]], "relaxed_in": "r²SCAN", "starting_structure": "a calculated one from the Alexandria database"}, "ground_state": {"method": "r²SCAN", "program": "dft", "energy_above_hull_meV_per_atom": 41, "magnetic_order": "none"}, "notes_on_the_results": {"notes": ["The field's k-mesh was a little too coarse. So HSE06's response is corrected by two thirds of the change that r²SCAN shows from that mesh to a converged one, since HSE06's electronic permittivity changed by about that share in our tests. Uncorrected, the mean electronic permittivity is 4.04."]}, "run_times": {"this_property": ["HSE06 single point (30 atoms, 9 k-points): 14 s on 16 vCPUs (AMD EPYC).", "HSE06 DFPT permittivity and Born charges with their ground state (30 atoms, 9 k-points): 6.4 min on 16 vCPUs (AMD EPYC).", "r²SCAN DFPT permittivity and Born charges with their ground state (30 atoms, 9 k-points): 57 s on 16 vCPUs (AMD EPYC).", "r²SCAN DFPT permittivity and Born charges with their ground state (30 atoms, 36 k-points, further k-points of its own for the field's response): 37 s on 16 vCPUs (AMD EPYC).", "Together these used 2.2 vCPU-hours."]}}